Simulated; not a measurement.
{"formula": "Zn3(BO3)(PO4)", "space_group": "P-6", "property": "electric field gradients and quadrupole couplings", "method": {"name": "r²SCAN", "program": "dft", "known_error": "In our tests on 74 crystals, 83 quadrupole couplings of various elements lay typically 10% from the measured ones, and within 25% four times in five, though small ones can be far off."}, "notes": ["The gradients are for atoms at rest. Vzz is the tensor's principal value of largest size. A coupling is the size of eQVzz/h, for the isotope's tabulated quadrupole moment Q (Stone, IAEA, INDC(NDS)-0833, 2021). A site's number counts its element's sites in the structure's order.", "The remaining notes are on the crystal's structure and ground state.", "The gap in r²SCAN is typically 20 to 30% too narrow, by our tests."], "caution": "Some of these results are doubtful; see the notes after them.", "structure": {"cell": {"a": 8.431, "c": 13.012}, "sites": [["Zn", "6l", 0.0015, 0.3388, 0.2443], ["Zn", "6l", 0.0217, 0.6952, 0.1175], ["Zn", "6l", 0.3502, 0.3466, 0.3857], ["B", "2g", 0, 0, 0.2151], ["B", "2h", "1/3", "2/3", 0.2238], ["B", "2i", "2/3", "1/3", 0.3063], ["P", "3j", 0.371, 0.0226, 0], ["P", "3k", 0.0205, 0.3217, 0.5], ["O", "3j", 0.1751, 0.3807, 0], ["O", "3j", 0.3053, 0.1623, 0], ["O", "3k", 0.066, 0.5235, 0.5], ["O", "3k", 0.373, 0.1874, 0.5], ["O", "6l", 0.0999, 0.2866, 0.4015], ["O", "6l", 0.1884, 0.1105, 0.214], ["O", "6l", 0.2144, 0.7338, 0.2264], ["O", "6l", 0.4828, 0.0497, 0.0987], ["O", "6l", 0.5659, 0.4204, 0.3053]], "relaxed_in": "r²SCAN", "starting_structure": "a measured one from the Crystallography Open Database"}, "values": {"sites": {"Zn1": {"Vzz_1e21_V_per_m2": 6.4, "asymmetry": 0.28, "isotope": "67Zn", "quadrupole_coupling_size_MHz": 18.9, "highest_NQR_line_MHz": 5.58}, "Zn2": {"Vzz_1e21_V_per_m2": 4.95, "asymmetry": 0.17, "isotope": "67Zn", "quadrupole_coupling_size_MHz": 14.6, "highest_NQR_line_MHz": 4.35}, "Zn3": {"Vzz_1e21_V_per_m2": -9.71, "asymmetry": 0.46, "isotope": "67Zn", "quadrupole_coupling_size_MHz": 28.6, "highest_NQR_line_MHz": 8.27}, "B1": {"Vzz_1e21_V_per_m2": 2.61, "asymmetry": 0.0, "Vzz_axis": "along c", "isotope": "11B", "quadrupole_coupling_size_MHz": 2.57, "highest_NQR_line_MHz": 1.28}, "B2": {"Vzz_1e21_V_per_m2": 2.66, "asymmetry": 0.0, "Vzz_axis": "along c", "isotope": "11B", "quadrupole_coupling_size_MHz": 2.61, "highest_NQR_line_MHz": 1.31}, "B3": {"Vzz_1e21_V_per_m2": 2.59, "asymmetry": 0.0, "Vzz_axis": "along c", "isotope": "11B", "quadrupole_coupling_size_MHz": 2.54, "highest_NQR_line_MHz": 1.27}, "P1": {"Vzz_1e21_V_per_m2": 0.57, "asymmetry": 0.96}, "P2": {"Vzz_1e21_V_per_m2": -0.56, "asymmetry": 0.16}, "O1": {"Vzz_1e21_V_per_m2": 8.75, "asymmetry": 0.77, "isotope": "17O", "quadrupole_coupling_size_MHz": 5.42, "highest_NQR_line_MHz": 1.49}, "O2": {"Vzz_1e21_V_per_m2": 9.04, "asymmetry": 0.61, "isotope": "17O", "quadrupole_coupling_size_MHz": 5.59, "highest_NQR_line_MHz": 1.58}, "O3": {"Vzz_1e21_V_per_m2": 9.42, "asymmetry": 0.56, "isotope": "17O", "quadrupole_coupling_size_MHz": 5.83, "highest_NQR_line_MHz": 1.66}, "O4": {"Vzz_1e21_V_per_m2": 9.02, "asymmetry": 0.66, "isotope": "17O", "quadrupole_coupling_size_MHz": 5.58, "highest_NQR_line_MHz": 1.56}, "O5": {"Vzz_1e21_V_per_m2": 8.92, "asymmetry": 0.8, "isotope": "17O", "quadrupole_coupling_size_MHz": 5.52, "highest_NQR_line_MHz": 1.51}, "O6": {"Vzz_1e21_V_per_m2": -5.84, "asymmetry": 0.9, "isotope": "17O", "quadrupole_coupling_size_MHz": 3.62, "highest_NQR_line_MHz": 0.971}, "O7": {"Vzz_1e21_V_per_m2": 5.2, "asymmetry": 0.58, "isotope": "17O", "quadrupole_coupling_size_MHz": 3.22, "highest_NQR_line_MHz": 0.913}, "O8": {"Vzz_1e21_V_per_m2": 8.68, "asymmetry": 0.82, "isotope": "17O", "quadrupole_coupling_size_MHz": 5.37, "highest_NQR_line_MHz": 1.46}, "O9": {"Vzz_1e21_V_per_m2": -6.92, "asymmetry": 0.73, "isotope": "17O", "quadrupole_coupling_size_MHz": 4.28, "highest_NQR_line_MHz": 1.18}}}, "ground_state": {"method": "r²SCAN", "program": "dft", "energy_above_hull_meV_per_atom": 4, "magnetic_order": "none"}, "notes_on_the_results": {"notes": ["By Löwdin's projections, B1's p orbital along the axis of Vzz holds 0.53 electrons, and the two across it 0.63 each on average; B2's p orbital along the axis of Vzz holds 0.54 electrons, and the two across it 0.64 each on average; B3's p orbital along the axis of Vzz holds 0.52 electrons, and the two across it 0.63 each on average. These counts move charge from anions to cations, so they compare only between sites with like neighbours, and to about 0.03 electron. In our tests an imbalance of under 0.2 electron followed the gradient poorly.", "Where the asymmetry is near 1, Vzz's sign and axis say little."]}, "run_times": {"this_property": ["r²SCAN single point with electric field gradients (72 atoms, 75 k-points): 42 s on 16 vCPUs (AMD EPYC).", "r²SCAN single point (72 atoms, 75 k-points): 63 s on 16 vCPUs (AMD EPYC).", "Together these used 28 vCPU-minutes."]}}